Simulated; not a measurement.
{"formula": "TlAgRe2O8", "space_group": "C2/m", "property": "relaxed structure and formation energy", "method": {"name": "r²SCAN+rVV10", "program": "our DFT code", "known_error": "On layered crystals in our tests, it missed measured formation enthalpies by 0.08 eV per atom and volumes by 1.9% on average. Its competing phases and elements may have used any of our builds. Put on one zero, their energies agreed within 0.13 meV per atom in nine of ten, but about one magnetic run in fifty ended in another state."}, "notes": ["The values with spin–orbit coupling rest on a further run, with no atom moved. All the others leave it out. In our tests on six compounds, our DFT code and VASP differed by 0.01 eV per atom on average in the coupling's effect on the formation energy.", "The hull is built from a list of measured and predicted phases of these elements, in the same method. Most of those were relaxed by a learned potential and then loosely by DFT, which in a few left the potential's cell as it was.", "In our tests the cohesive energies of 22 transition metals missed by 0.4 eV per atom on average, and a compound carries its elements' errors in proportion.", "Without spin–orbit coupling, which lowers free atoms of Tl, Pb, Bi and Po, the cohesive energy is too high.", "A label such as O1 counts that element's sites, in the structure's order.", "The formation energy is relative to hcp Tl, fcc Ag, hcp Re and O₂ molecules.", "Our list of phases has no other structure of this formula, so none was compared.", "r²SCAN+rVV10 puts Cu's and Ag's filled d levels too high, so such a compound's gap is typically 0.8 to 1.5 eV too narrow, and can close."], "caution": "Some of these results are doubtful; see the notes after them.", "structure": {"cell": {"a": 10.422, "b": 5.68, "c": 6.978, "beta": 112.49}, "sites": [["Tl", "2a", 0, 0, 0], ["Ag", "2d", 0, 0.5, 0.5], ["Re", "4i", 0.2189, 0, 0.6881], ["O", "4i", 0.1593, 0, 0.4198], ["O", "4i", 0.3985, 0, 0.788], ["O", "8j", 0.1546, 0.2464, 0.7685]], "relaxed_in": "r²SCAN+rVV10", "before_relaxation": {"source": "a calculated one from the Alexandria database", "space_group": "C2/m", "cell": {"a": 11.759, "b": 6.038, "c": 7.161, "beta": 114.43}, "sites": [["Tl", "2a", 0, 0, 0], ["Ag", "2d", 0, 0.5, 0.5], ["Re", "4i", 0.2023, 0, 0.6749], ["O", "4i", 0.1727, 0, 0.4138], ["O", "4i", 0.3636, 0, 0.8213], ["O", "8j", 0.1328, 0.2356, 0.7309]]}}, "values": {"formation_energy_eV_per_atom": -1.496, "energy_above_hull_meV_per_atom": 44, "cohesive_energy_eV_per_atom": 5.19, "band_gap_eV": 3.02, "gap_is_direct": true, "least_direct_gap_eV": 3.02, "density_g_per_cm3": 7.07, "volume_Å3_per_atom": 15.9, "magnetic_order": "none", "formation_energy_with_spin_orbit_eV_per_atom": -1.467, "band_gap_with_spin_orbit_eV": 2.93, "least_direct_gap_with_spin_orbit_eV": 2.93, "dimensions_of_bonding": 3, "is_polar": false, "nearest_neighbours_Å": {"Re–O": 1.73, "Ag–O": 2.42, "Tl–O": 2.76}, "neighbours": {"Tl": "10 O (2 at 2.76, 4 at 3.03 and 4 at 3.19 Å) [4 more O at 3.63 Å]", "Ag": "6 O (4 at 2.42 and 2 at 2.60 Å)", "Re": "4 O (2 at 1.73 and 2 at 1.74 Å) [ReO₄ tetrahedron]", "O1": "1 Re at 1.73 Å and 1 Tl at 2.76 Å (Re–O–Tl 166°)", "O2": "1 Re at 1.73 Å, 1 Ag at 2.60 Å (Re–O–Ag 113°) and 2 Tl at 3.19 Å", "O3": "1 Re at 1.74 Å, 1 Ag at 2.42 Å (Re–O–Ag 117°) and 1 Tl at 3.03 Å"}, "shortest_distances_of_other_pairs_Å": {"Ag–Re": 3.56, "Tl–Re": 3.71}, "lowest_mixture_of_other_formulas": [{"formula": "AgReO4", "space_group": "I4_1/a", "share_of_atoms": 0.5, "formation_energy_eV_per_atom": -1.425, "structure_is_from": "the Materials Project"}, {"formula": "TlReO4", "space_group": "P2_1/c", "share_of_atoms": 0.5, "formation_energy_eV_per_atom": -1.656, "structure_is_from": "the Materials Project"}], "energy_above_that_mixture_meV_per_atom": 44}, "notes_on_the_results": {"notes": ["DFT reaches this structure both by itself and after a learned potential has taken the relaxation's first steps. No distortion of lower symmetry was looked for, except any that an order of spins or orbitals brings, so the crystal may be unstable against one.", "The crystal's relaxation moved far from the starting structure.", "Through its 10 O, Tl shares edges with 2 Tl, 4 Ag and 2 Re, and corners with 6 Re. Through its 6 O, Ag shares edges with 4 Tl, and corners with 6 Re. Through its 4 O, Re shares an edge with 1 Tl, and corners with 3 Tl and 3 Ag.", "The crystal's strongest bonds, judged by their lengths, formed layers before its relaxation, and now form a three-dimensional network. A bond that joins them, Ag–O, has shortened from 3.30 to 2.60 Å.", "No moments survive from a start with parallel spins.", "The band gap is direct, at the zone-boundary point k = (0.5, 0.5, 0). The valence bands are as high at the zone-boundary point k = (0.5, 0.5, −0.5), to within 0.01 eV. The conduction bands are as low at a point near k = (0.27, 0.33, −0.26), to within 0.01 eV. Here k is in the reciprocal axes of the conventional cell."]}, "run_times": {"relaxation_and_ground_state": ["The learned potential PET-MAD, first guess at the structure, which DFT may not use (12 atoms): 10 s on 4 vCPUs (AMD EPYC).", "Our DFT code, r²SCAN+rVV10 single point, 3 runs (12 atoms): from 7 s (30 k-points) to 13 s (48 k-points, spin-polarised) on 4 vCPUs (Intel Xeon), summing to 32 s.", "Our DFT code, r²SCAN+rVV10 relaxation, 2 runs (12 atoms): 9 s (245 k-points, 2 steps) and 20 s (48 k-points, 9 steps) on 16 vCPUs (Intel Xeon).", "Our DFT code, r²SCAN+rVV10 relaxation, 2 runs (12 atoms, 30 k-points): 10 s (3 steps) and 23 s (8 steps) on 4 vCPUs (Intel Xeon).", "Our DFT code, r²SCAN+rVV10 single point with band energies, 2 runs (12 atoms, 48 k-points): 6 s (bands at 79 k-points) and 7 s (bands at 108 k-points) on 16 vCPUs (Intel Xeon).", "Our DFT code, r²SCAN+rVV10 single point with band energies (12 atoms, 48 k-points, bands at 17 k-points): 6 s on 4 vCPUs (Intel Xeon).", "Our DFT code, r²SCAN+rVV10+SOC single point with band energies (12 atoms, 30 k-points, bands at 13 k-points): 12 s on 16 vCPUs (Intel Xeon).", "Together these used 20 vCPU-minutes."]}}